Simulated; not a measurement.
{"formula": "RbBe4P3", "space_group": "P4/mmm", "property": "orbital make-up of the electronic states", "method": {"name": "r²SCAN, with Löwdin's projections of the states", "program": "our DFT code", "known_error": "In our tests on 61 crystals, our DFT code and VASP agreed within 0.05 eV on a centre and 1 point on a share nine times in ten, but another choice of orbitals often changes a share by 10 to 60% of itself, and typically moves a centre by 0.1 eV, or by 0.3 for an early metal's d and 0.7 for a metal's p."}, "notes": ["Our DFT code projects the states on free atoms' orbitals, made orthogonal by Löwdin's method, and our own script averages over energy, so counts and shares are approximate.", "A shell's centre is the mean energy of the middle 80% of its filled states, over all its element's atoms, and its marks are the means around their 10% and 90% points. Its count includes its share of the bonds, so a formally empty shell has one too.", "Energies are from the valence-band top, and states are counted down to −17 eV. A shell may have gaps between its marks, so its centre is a mean and needn't be a level. Weight in a distant band can pull a mark far out, and the centre too.", "The shares of the highest filled and the lowest empty state are means over any states that are degenerate with them. Those within 0.3 eV can differ, since a flatter band nearby can outweigh that state.", "These states are calculated without spin–orbit coupling, which would split Rb 4p.", "The remaining notes are on the crystal's structure and ground state.", "The gap in r²SCAN is typically 20 to 30% too narrow, by our tests."], "caution": "Some of these results are doubtful; see the notes after them.", "structure": {"cell": {"a": 3.652, "c": 9.781}, "sites": [["Rb", "1a", 0, 0, 0], ["Be", "4i", 0, 0.5, 0.3564], ["P", "1b", 0, 0, 0.5], ["P", "2h", 0.5, 0.5, 0.239]], "relaxed_in": "r²SCAN", "starting_structure": "a calculated one, made by putting other elements into a structure from the Materials Project or the Crystallography Open Database and relaxing it with the learned potential PET-OMat"}, "values": {"filled_shells": {"Rb 4p": {"electrons_per_atom": 6.0, "centre_eV": -11.7, "lower_mark_eV": -12.2, "upper_mark_eV": -11.1}, "P 3p": {"electrons_per_atom": 3.8, "centre_eV": -3.02, "lower_mark_eV": -5.9, "upper_mark_eV": -0.9}}, "shares_within_0.3_eV_of_the_valence_band_top_percent": {"P 3p": 91, "the rest": 9}, "shares_within_0.3_eV_of_the_conduction_band_bottom_percent": {"P 3p": 2, "the rest": 98}, "shares_of_the_highest_filled_state_percent": {"P 3p": 93, "the rest": 7}, "shares_of_the_lowest_empty_state_percent": {"the rest": 100}}, "ground_state": {"method": "r²SCAN", "program": "our DFT code", "energy_above_hull_meV_per_atom": 0, "magnetic_order": "none"}, "notes_on_the_results": {"notes": ["The highest energy at which Rb 4p holds most of the states is −11.23 eV, with no empty range between that and the next filled states.", "The rest of the states lies in shells that aren't named, such as most elements' outer s, or in no orbital, as between the atoms. At the conduction-band bottom it is so large that the named shells are a poor description. Most metals' empty p shells aren't projected on, so their neighbours' counts and shares take in part of that weight."]}, "run_times": {"this_property": ["Our DFT code, r²SCAN single point with density of states (8 atoms, 147 k-points, 1,350-point k-mesh for the density of states): 4 s on 16 vCPUs (AMD EPYC)."]}}